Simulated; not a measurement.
{"formula": "CrGeTe3", "space_group": "R-3", "property": "refractive index and optical absorption", "method": {"name": "r²SCAN+rVV10 by independent particles, moved to HSE06's gap, without excitons, local fields, phonons or spin–orbit coupling", "program": "dft", "known_error": "We have no test on magnets, and in our tests on 54 other crystals with direct gaps over 1.2 eV, it missed the refractive index measured below the gap by 3% on average."}, "notes": ["In a magnet one shift for all transitions is crude, and those within an ion's own shell, which colour many such crystals, are missing. Local fields would lower the index and the absorption most for light polarised perpendicular to its layers. In our tests on four layered semiconductors, that index less the one within the layers was 0.2 to 0.6 too high, so a large birefringence may be half the real one, and a small one many times too small or of the wrong sign. If p, d or f levels of Te form a band edge, spin–orbit coupling mixes them, which can brighten a weak or forbidden transition, though not one that parity forbids.", "Spin–orbit coupling, which is left out, narrows the band gap by an estimated 0.23 eV, and may move the onsets by as much.", "HSE06 can open a false gap in a magnetic chalcogenide, pnictide or intermetallic compound of V, Cr, Fe, Co or Ni that is really a metal, or make a real gap far too wide: in one of our tests three times the measured one.", "The onsets share the error of HSE06's gap. In our tests on 44 magnetic insulators of 3d metals, HSE06 missed the measured gap, mostly an edge of absorption, by 0.7 eV on average, and was usually too wide.", "Coordinates of k are in the reciprocal axes of the conventional cell.", "The remaining notes are on the crystal's structure and ground state.", "Without a U, the gap in r²SCAN+rVV10 of a compound with moments on an open d shell can be several times too narrow.", "With spin–orbit coupling a gap in r²SCAN+rVV10 is usually too narrow, so it needn't be nearer the real one than the gap without.", "r²SCAN+rVV10 can choose the wrong magnetic order, or give one to a crystal that really has none."], "caution": "Some of these results are doubtful; see the notes after them.", "structure": {"cell": {"a": 6.875, "c": 20.771}, "sites": [["Cr", "6c", 0, 0, 0.1658], ["Ge", "6c", 0, 0, 0.4427], ["Te", "18f", -0.0029, 0.3671, 0.583]], "relaxed_in": "r²SCAN+rVV10", "starting_structure": "a measured one from the Crystallography Open Database"}, "values": {"refractive_index_at_long_wavelengths": 3.53, "electronic_permittivity": 12.5, "refractive_index_at_589_nm": 4.17, "refractive_index_at_589_nm_by_polarisation": {"across c": 4.44, "along c": 3.59}, "birefringence_at_long_wavelengths": 0.531, "birefringence_at_589_nm": 0.844, "abbe_number": null, "onset_of_direct_absorption_at_1_per_μm_eV": 1.35, "onset_above_band_gap_eV": 0.51, "onset_of_direct_absorption_at_10_per_μm_eV": 1.52, "direct_absorption_at_589_nm_per_μm": 21, "efficiency_of_an_ideal_solar_cell_0.5_μm_thick_by_direct_absorption_percent": 17.2}, "ground_state": {"method": "r²SCAN+rVV10", "program": "dft", "energy_above_hull_meV_per_atom": 0, "magnetic_order": "ferromagnetic"}, "notes_on_the_results": {"notes": ["Every transition is moved up by 0.33 eV, which makes the least direct gap 1.34 eV, as in HSE06. The band gap in HSE06 is 0.83 eV, and without phonons nothing is absorbed between the two.", "The transition across r²SCAN+rVV10's least direct gap, at a point near k = (0.32, −0.18, 1.3), is weak: its Kane energy 2|p|²/m is 0.96 eV, as a mean over polarisations (1.4 across c and 0.10 along c). The first transition at that point whose mean Kane energy is 1 eV or more lies 1.03 eV higher.", "The polarisations' onsets lie close together: their spread, from where one reaches 1 per μm to where all do, is 0.05 eV.", "Up to 8 eV, the mean ε₂, smoothed, has a peak of 15 at 3.4 eV.", "Light of 589 nm lies above the direct gap, so the index there is the real part of a complex one, which we haven't tested and which can change fast with the wavelength. The mean index doesn't rise from 656 nm to 486, where it is 4.20 and 3.93, so it has no Abbe number.", "Sunlight (AM1.5G) offers 52.7 mA/cm² above the band gap of 0.83 eV, of which a film 500 nm thick on a mirror, with no reflection at its front, absorbs 34.6. With only the radiative loss of a perfect absorber with that gap, a film's efficiency would be 17.2%. That counts only direct absorption. With so indirect a gap a real film also absorbs with a phonon's help, as silicon does, and could be far more efficient."]}, "run_times": {"this_property": ["HSE06 single point with band energies, 2 runs (10 atoms, 25 k-points, bands at 6 k-points, spin-polarised): 2.2 to 2.4 min each on 16 vCPUs (AMD EPYC).", "PBEsol+U single point, 6 runs (10 atoms, 16 k-points, spin-polarised): 4 to 20 s each on 4 vCPUs, summing to 74 s.", "PBEsol+U search for the lowest filling of the orbitals (10 atoms, 16 k-points, spin-polarised, light settings): 2.3 min on 4 vCPUs (Intel Xeon).", "r²SCAN+rVV10 single point with independent-particle optics, 2 runs (10 atoms, 196 k-points, spin-polarised): 32 s (1 k-point for the optics, 26 empty bands) and 3.0 min (61 empty bands) on 16 vCPUs (AMD EPYC).", "Together these used 2.4 vCPU-hours."]}}